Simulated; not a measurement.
{"material": "amorphous La₀.₉B₀.₁O₁.₅ on GaN", "family": "amorphous insulators on GaN and silicon carbide", "design": {"channel": "GaN", "host": "La", "guest": "B", "share": 0.1, "nitrogen": 0}, "what": "one cell of amorphous La₀.₉B₀.₁O₁.₅", "formula": "La34B4O57", "method": "Quenched from the melt with the learned potential PET-MAD, which also gave the vibrations, and relaxed with its cell in r²SCAN (our DFT code). The gap with vibrations is from one snapshot, so its difference from the gap at rest is noisy. A gap is at Γ. It passes over one filled level for every 20 anions, and up to as many empty ones that are spread over fewer than ten atoms. The optical permittivity is from r²SCAN in VASP.", "check_against_measurements": {"summary": "Barriers for holes were compared with 18 photoemission values from three groups, mostly of simple oxides on GaN. A change of insulator within one group's values was 0.63 eV off, against 1.03 eV for predicting no change, but among the metal oxides alone it was hardly better than predicting no change. Barriers for electrons failed the same check (1.6 eV off, no better than no change), and oxynitrides, the interface's own dipole and the other properties are unchecked.", "properties": {"barrier for holes": {"bar": "missed, with an error in a change of 0.63 eV, where 0.5 was allowed and predicting no change gives 1.03", "least_change_taken_as_resolved": "0.65 eV"}}, "failed": {"barrier for electrons": "an error in a change of 1.63 eV, against a bar of 0.50 and 1.60 for predicting no change"}}, "known_limit": "Against 12 measured cases on GaN and SiC, ten of this method's conduction edges were within about 0.8 eV, as often high as low. MgO's was about 3 eV too low, and that of an oxide of Al and Ti 1.5 eV too high. So a change in the barrier for electrons between insulators was no better than predicting none.", "caveats": ["By our own rule, a cell is partly crystallised if its cations' strongest Bragg peak is over half a perfect crystal's. Glassy ones have 0.15 to 0.4 of it, and some lie between.", "The hybrid's gaps of these glasses can miss those of real films by about 2 eV either way. Silica's is 9.9 eV against a measured 8.9 (Afanas'ev and Stesmans, 2000), and MgO's barriers on GaN are 2.3 eV for holes and 0.1 for electrons, against a measured 1.2 and 2.8 (Supardan and colleagues, 2019)."], "quench_ps": 13.8, "partly_crystallised": false, "density_g_cm3": 5.956, "optical_permittivity_zz": 4.039, "gap_ev": {"r2scan": 3.935, "hse06": 4.899, "dielectric_dependent_pbe0": 5.613, "dielectric_dependent_pbe0_with_vibrations": 5.463}, "cations": {"B": {"anions_around": 3.0, "median_bond_angstrom": 1.383}, "La": {"anions_around": 6.588, "median_bond_angstrom": 2.464}}, "largest_force_left_ev_angstrom": 0.01, "structure_from_learned_potential": {"lattice_angstrom": [[11.61, 0.0, 0.0], [0.0, 11.61, 0.0], [0.0, 0.0, 11.61]], "sites_fractional": [["O", 0.3611, 0.049, 0.6804], ["La", 0.217, 0.0606, 0.1323], ["La", 0.1759, 0.4045, 0.5722], ["O", 0.572, 0.9443, 0.412], ["La", 0.7486, 0.4293, 0.883], ["La", 0.1668, 0.7568, 0.6748], ["O", 0.1165, 0.8918, 0.2138], ["O", 0.928, 0.5259, 0.9366], ["O", 0.5039, 0.7503, 0.8876], ["O", 0.2941, 0.5689, 0.6487], ["La", 0.5764, 0.5653, 0.0879], ["O", 0.0357, 0.0674, 0.0468], ["La", 0.878, 0.9135, 0.5651], ["O", 0.71, 0.2109, 0.1904], ["La", 0.6185, 0.8503, 0.0292], ["La", 0.7093, 0.0612, 0.3221], ["La", 0.2996, 0.3755, 0.078], ["O", 0.7183, 0.2825, 0.7138], ["La", 0.1177, 0.7568, 0.3656], ["O", 0.7347, 0.4423, 0.0816], ["La", 0.3922, 0.576, 0.3167], ["B", 0.3994, 0.538, 0.6012], ["O", 0.5537, 0.4799, 0.9098], ["O", 0.31, 0.0597, 0.3596], ["O", 0.4489, 0.8268, 0.6355], ["O", 0.8742, 0.1202, 0.4643], ["O", 0.9716, 0.7368, 0.6797], ["O", 0.6831, 0.9652, 0.656], ["La", 0.6764, 0.7487, 0.3645], ["O", 0.5806, 0.2226, 0.4437], ["La", 0.1995, 0.733, 0.0774], ["O", 0.065, 0.8983, 0.5031], ["O", 0.8187, 0.8884, 0.3232], ["O", 0.91, 0.0567, 0.7115], ["O", 0.2754, 0.4022, 0.2885], ["O", 0.4646, 0.7254, 0.4543], ["O", 0.7822, 0.4028, 0.5111], ["O", 0.1056, 0.343, 0.0808], ["La", 0.208, 0.0425, 0.5399], ["La", 0.3234, 0.2237, 0.7705], ["La", 0.887, 0.5841, 0.133], ["B", 0.4029, 0.7909, 0.5323], ["O", 0.9048, 0.3831, 0.2254], ["O", 0.1217, 0.2275, 0.7214], ["O", 0.2907, 0.8257, 0.5046], ["La", 0.8913, 0.7149, 0.8672], ["O", 0.5289, 0.4433, 0.2532], ["La", 0.3615, 0.9187, 0.857], ["La", 0.5292, 0.0439, 0.5777], ["O", 0.3229, 0.9046, 0.0703], ["O", 0.9971, 0.7709, 0.0278], ["O", 0.4998, 0.5587, 0.6598], ["O", 0.1664, 0.9381, 0.7384], ["O", 0.761, 0.7402, 0.5463], ["O", 0.9643, 0.1344, 0.2791], ["La", 0.0654, 0.0711, 0.8454], ["La", 0.0773, 0.4258, 0.2938], ["O", 0.5367, 0.7315, 0.2102], ["O", 0.4009, 0.4683, 0.5044], ["O", 0.3792, 0.204, 0.1523], ["B", 0.6196, 0.2483, 0.7734], ["O", 0.2709, 0.4001, 0.8694], ["O", 0.2603, 0.1046, 0.92], ["O", 0.0826, 0.5533, 0.4661], ["La", 0.884, 0.5741, 0.5731], ["La", 0.9314, 0.9199, 0.1443], ["La", 0.3878, 0.5816, 0.8531], ["O", 0.523, 0.2391, 0.7069], ["La", 0.5576, 0.1508, 0.0655], ["O", 0.0751, 0.6125, 0.2157], ["O", 0.7422, 0.8423, 0.8498], ["O", 0.6296, 0.2323, 0.8874], ["La", 0.9096, 0.249, 0.6295], ["O", 0.3525, 0.5681, 0.072], ["La", 0.3908, 0.2484, 0.3594], ["O", 0.7643, 0.5839, 0.7448], ["La", 0.4173, 0.8917, 0.2832], ["O", 0.2939, 0.2434, 0.5409], ["O", 0.7813, 0.0201, 0.0375], ["O", 0.001, 0.4311, 0.6747], ["O", 0.5676, 0.993, 0.1802], ["La", 0.7444, 0.0411, 0.8384], ["La", 0.9029, 0.2254, 0.0958], ["La", 0.5989, 0.3831, 0.5712], ["La", 0.0616, 0.3933, 0.8758], ["O", 0.5423, 0.0074, 0.9157], ["B", 0.96, 0.1671, 0.3917], ["O", 0.7726, 0.5858, 0.3068], ["O", 0.2855, 0.7321, 0.2688], ["O", 0.0342, 0.2478, 0.4446], ["O", 0.9144, 0.2576, 0.8903], ["La", 0.627, 0.7463, 0.7091], ["O", 0.7446, 0.6935, 0.0459], ["La", 0.7198, 0.3867, 0.2975], ["O", 0.2435, 0.732, 0.8649]]}, "structure_after_r2scan": {"lattice_angstrom": [[11.827, -0.187, 0.127], [-0.187, 11.519, -0.265], [0.127, -0.265, 11.63]], "sites_fractional": [["O", 0.3671, 0.0514, 0.6783], ["La", 0.2217, 0.06, 0.1364], ["La", 0.1722, 0.402, 0.561], ["O", 0.5722, 0.9453, 0.4087], ["La", 0.7468, 0.4334, 0.8804], ["La", 0.1703, 0.7475, 0.681], ["O", 0.1187, 0.8919, 0.2157], ["O", 0.9289, 0.5262, 0.9327], ["O", 0.5043, 0.7542, 0.8831], ["O", 0.2971, 0.5596, 0.6464], ["La", 0.5793, 0.5612, 0.0932], ["O", 0.0432, 0.0728, 0.0546], ["La", 0.8803, 0.9112, 0.5655], ["O", 0.7072, 0.2102, 0.1869], ["La", 0.6231, 0.8496, 0.0261], ["La", 0.7089, 0.0659, 0.3182], ["La", 0.2961, 0.3707, 0.0795], ["O", 0.7244, 0.277, 0.7089], ["La", 0.1219, 0.7563, 0.3695], ["O", 0.7317, 0.4308, 0.0729], ["La", 0.3866, 0.5736, 0.3154], ["B", 0.4025, 0.5333, 0.5991], ["O", 0.5529, 0.4796, 0.9087], ["O", 0.3139, 0.0579, 0.3614], ["O", 0.4528, 0.8278, 0.6379], ["O", 0.8732, 0.1158, 0.4746], ["O", 0.9767, 0.7364, 0.6827], ["O", 0.6883, 0.9688, 0.6555], ["La", 0.6687, 0.7524, 0.3678], ["O", 0.5783, 0.2282, 0.4411], ["La", 0.195, 0.7332, 0.0783], ["O", 0.066, 0.9045, 0.5012], ["O", 0.8098, 0.8884, 0.3148], ["O", 0.9213, 0.0455, 0.7199], ["O", 0.263, 0.3999, 0.2985], ["O", 0.4626, 0.7238, 0.4538], ["O", 0.765, 0.4285, 0.4936], ["O", 0.1007, 0.3499, 0.0817], ["La", 0.2174, 0.0369, 0.5425], ["La", 0.3263, 0.2291, 0.7669], ["La", 0.8806, 0.586, 0.1288], ["B", 0.4041, 0.7901, 0.536], ["O", 0.8942, 0.3959, 0.2249], ["O", 0.1224, 0.2212, 0.7271], ["O", 0.2932, 0.8217, 0.5136], ["La", 0.8884, 0.7176, 0.869], ["O", 0.5128, 0.4321, 0.2442], ["La", 0.3684, 0.9194, 0.8568], ["La", 0.5368, 0.0447, 0.5811], ["O", 0.3199, 0.9048, 0.066], ["O", 0.9961, 0.7711, 0.0301], ["O", 0.4985, 0.5597, 0.6614], ["O", 0.1775, 0.9315, 0.7472], ["O", 0.7673, 0.7346, 0.541], ["O", 0.9411, 0.1442, 0.283], ["La", 0.0759, 0.0671, 0.8528], ["La", 0.0677, 0.4286, 0.2898], ["O", 0.5374, 0.7381, 0.2046], ["O", 0.4119, 0.4652, 0.4986], ["O", 0.3779, 0.2044, 0.1561], ["B", 0.6275, 0.2445, 0.7721], ["O", 0.2687, 0.4009, 0.8761], ["O", 0.2689, 0.1149, 0.9223], ["O", 0.0845, 0.561, 0.468], ["La", 0.8885, 0.5722, 0.5783], ["La", 0.9379, 0.9251, 0.1516], ["La", 0.3903, 0.5794, 0.8579], ["O", 0.5293, 0.2376, 0.7126], ["La", 0.5538, 0.1554, 0.0658], ["O", 0.0626, 0.6166, 0.2193], ["O", 0.7439, 0.8423, 0.844], ["O", 0.6393, 0.2286, 0.8853], ["La", 0.9219, 0.2355, 0.6475], ["O", 0.3518, 0.563, 0.0746], ["La", 0.3924, 0.2552, 0.3626], ["O", 0.7631, 0.584, 0.7411], ["La", 0.4204, 0.8926, 0.2786], ["O", 0.2909, 0.2457, 0.5468], ["O", 0.7949, 0.0178, 0.0374], ["O", 0.0046, 0.427, 0.6757], ["O", 0.5671, 0.9989, 0.1768], ["La", 0.7519, 0.0432, 0.8418], ["La", 0.8973, 0.2271, 0.0934], ["La", 0.6023, 0.3869, 0.5791], ["La", 0.0641, 0.3939, 0.8784], ["O", 0.5483, 0.0054, 0.92], ["B", 0.9494, 0.1711, 0.3983], ["O", 0.7316, 0.5911, 0.2692], ["O", 0.2855, 0.7304, 0.2672], ["O", 0.0256, 0.2545, 0.4476], ["O", 0.918, 0.2507, 0.8874], ["La", 0.6287, 0.7444, 0.7072], ["O", 0.7422, 0.684, 0.0261], ["La", 0.7067, 0.3905, 0.2926], ["O", 0.2449, 0.7241, 0.8666]]}, "run_times": ["r²SCAN and HSE06 on the channel's crystal in our DFT code (4 atoms): 11 s on 16 vCPUs (Intel Xeon).", "melt, quench and vibrations of the glass with PET-MAD, 6 runs (95 atoms): 831 to 1,087 s each on 4 vCPUs (Intel Xeon).", "r²SCAN relaxation of the glass in our DFT code, 6 runs (95 atoms): 222 to 723 s each on 16 vCPUs (AMD EPYC, Intel Xeon).", "levels of the glass in our DFT code, once with HSE06 and twice with dielectric-dependent PBE0, 6 runs (95 atoms): 248 to 465 s each on 16 vCPUs (AMD EPYC, Intel Xeon).", "melt and quench of the insulator on the channel with PET-MAD, 10 runs (277 atoms): 621 to 2,368 s each on 16 vCPUs (AMD EPYC, Intel Xeon).", "r²SCAN relaxation of the stack in our DFT code, 10 runs (367 atoms): 546 to 1,194 s each on 16 vCPUs (AMD EPYC, Intel Xeon)."]}